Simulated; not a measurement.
{"formula": "La2MnPt7P3", "space_group": "I-4m2", "property": "magnetic ground state among collinear orders", "method": {"name": "r²SCAN", "program": "dft", "known_error": "On metals of V to Ni other than oxides and halides in our tests, it told rightly whether a magnet has a net moment or is an antiferromagnet in 82 of 96, made strong magnets' net moments 14% too large on average, and gave moments to 13 of 22 that have no magnetic order. Its competing phases and elements may have used any of our builds. Put on one zero, their energies agreed within 0.13 meV per atom in nine of ten, but about one magnetic run in fifty ended in another state."}, "notes": ["The moments are spins alone, and a site's is that within a sphere whose radius is about 0.4 of its atom's shortest bond.", "A label such as Pt3 counts that element's sites, in the structure's order.", "The values with spin–orbit coupling rest on a further run, with no atom moved and the spins started along c. All the others leave it out.", "Plain r²SCAN's moments in the antiferromagnetic metals that we tested were about right where the measured ones are large, but 1 to 2 μB too high where those are about 2 μB or less. Plain r²SCAN also gives moments, small or large, to many metals that have no magnetic order."], "caution": "Some of these results are doubtful; see the notes after them.", "structure": {"cell": {"a": 4.132, "c": 26.9}, "sites": [["La", "4e", 0, 0, 0.1643], ["Mn", "2a", 0, 0, 0], ["Pt", "2b", 0, 0, 0.5], ["Pt", "4e", 0, 0, 0.2928], ["Pt", "4f", 0, 0.5, 0.0709], ["Pt", "4f", 0, 0.5, 0.5721], ["P", "2c", 0, 0.5, 0.25], ["P", "4e", 0, 0, 0.3825]], "relaxed_in": "r²SCAN", "starting_structure": "a calculated one, made by putting other elements into a structure from the Materials Project or the Crystallography Open Database and relaxing it with the learned potential PET-OMat"}, "values": {"magnetic_order": "antiferromagnetic", "kind_of_order_is_decided_in_this_method": false, "net_moment_μB_per_formula_unit": 0.0, "site_moments_μB": {"Mn": [4.33, -4.33], "Pt3": [0.05, -0.05, 0.0], "Pt4": [0.04, -0.04, 0.0]}, "with_spin_orbit": {"sizes_of_spin_moments_μB": {"Mn": 4.32}}, "without_it_on_the_same_k_points": {"sizes_of_spin_moments_μB": {"Mn": 4.33}}, "list_of_orders": [{"order": "the ground state's order (spins opposed in half of the Mn–Mn pairs at 4.13 Å and half at 13.76 Å)", "energy_meV_per_magnetic_atom": -2.3}, {"order": "parallel spins", "energy_meV_per_magnetic_atom": 0}, {"order": "spins opposed in none of the Mn–Mn pairs at 4.13 Å and all at 13.76 Å", "energy_meV_per_magnetic_atom": 0.7}, {"order": "spins opposed in 3/4 of the Mn–Mn pairs at 4.13 Å and half at 13.76 Å", "energy_meV_per_magnetic_atom": 15.3}, {"order": "spins opposed in all of the Mn–Mn pairs at 4.13 Å and half at 13.76 Å", "energy_meV_per_magnetic_atom": 33}]}, "ground_state": {"method": "r²SCAN", "program": "dft", "energy_above_hull_meV_per_atom": 0}, "notes_on_the_results": {"notes": ["By their coarse meshes of k-points, the list's energies can be several meV off.", "The magnetic order is undecided, since the lowest states are too close to rank with confidence. One of them has a net moment of 5.0 μB per formula unit, and the values are for another. Spins are opposed in half of the Mn–Mn pairs at 4.13 Å and in all at 5.84 Å. The spins form alternating (101) layers, 4.1 Å apart.", "This is the lowest state found from five collinear starts. The list's distances and energies, per Mn, are from rougher runs with fewer k-points, on the structure relaxed from parallel spins. With the full k-points, and relaxed only where that promised a gain, this state lies 2.3 meV per Mn below parallel spins. Relaxing this order promised next to no gain, so its structure is the one to which the parallel start relaxed."]}}